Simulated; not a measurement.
{"formula": "La14InSn", "space_group": "P4/mmm", "property": "magnetic moments under pressure", "method": {"name": "r²SCAN, from cells of slightly less and more volume with the shape and atoms relaxed, at 0 K", "program": "dft", "known_error": "In our tests of r²SCAN on three strongly magnetic metals, the net moment's fall with pressure was within 12% of the measured one in two of them, but three times too small in YFe₂, and in 29 crystals whose d ln m/d ln V was 1 or more, another meta-GGA found no magnetic order in half, and typically differed by a factor of two in the rest."}, "notes": ["The values leave out spin–orbit coupling."], "caution": "The crystal's structure or ground state is in some doubt; see the notes after the results.", "values": {"log_moment_slope_with_log_volume": 3.16, "hydrostatic_bulk_modulus_GPa": 29.4}, "structure": {"cell": {"a": 7.315, "c": 10.466}, "sites": [["La", "1a", 0, 0, 0], ["La", "1c", 0.5, 0.5, 0], ["La", "2e", 0, 0.5, 0.5], ["La", "2f", 0, 0.5, 0], ["La", "8r", 0.2508, 0.2508, 0.2591], ["In", "1b", 0, 0, 0.5], ["Sn", "1d", 0.5, 0.5, 0.5]], "relaxed_in": "r²SCAN", "starting_structure": "a calculated one from the Alexandria database"}, "ground_state": {"method": "r²SCAN", "program": "dft", "energy_above_hull_meV_per_atom": 16, "magnetic_order": "antiferromagnetic"}, "notes_on_the_results": {"notes": ["With 2% less and more volume (steps of 0.02 in ln V), and the shape and atoms relaxed, in the same magnetic order, the pressure changes by +0.60 and −0.57 GPa, which is a bulk modulus of 29.4 GPa. Each 1% of volume changes a by 0.37% and c by 0.26%.", "The integral of the spin density's size, which is 0.53 μB per atom, changes by −6.75% when squeezed and by +5.89% when stretched, so d ln m/d ln V is 3.16.", "The remaining notes are on the crystal's structure and ground state.", "Only some starts reach its moments, and DFT often gives such a metal moments that the real one lacks, so this one's may not be real."]}, "run_times": {"this_property": ["r²SCAN relaxation in a fixed cell, 5 runs (32 atoms, 100 k-points, spin-polarised): from 2.9 min (1 step) to 5.0 min (2 steps) on 16 vCPUs, summing to 20 min."]}}